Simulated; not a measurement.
{"subject": "a clean grain boundary", "material": "HfO2 (monoclinic)", "boundary": "(103) twin boundary", "method": "Plane-wave PAW DFT in our DFT code, at 0 K, without vibrations or spin–orbit coupling. The cell is a periodic bicrystal of 228 atoms, with two equivalent boundaries about 16 Å apart. r²SCAN relaxed its atoms (to 0.01 eV/Å, from a shaken start in place of the program's test for saddles) and its third vector, with the other two held at r²SCAN's bulk lattice. The boundary's energy is the bicrystal's excess over the perfect crystal, on the same k-points in the plane. The work of separation is the energy to part one boundary into two faces in the same repeat, so it has no plastic work and no larger reconstruction. The faces are as the cut leaves them, and may keep part of the boundary. r²SCAN relaxed the faces on a coarser mesh, and their energy is on the bicrystal's. The values in HSE06 and PBEsol are single points on r²SCAN's structures, scaled evenly to each method's own bulk volume. The bicrystal's mesh has 6 k-points (4 in HSE06), a Gaussian smearing of 0.01 eV is extrapolated to none, and the smooth cutoff's middle is 540 eV in r²SCAN, 510 eV in HSE06 and 510 eV in PBEsol. The search for lower electronic states was on for these energies.", "search": "Potentials only proposed the structures. 4,139 trials, many with annealing, varied the grains' slide and the boundary's number of atoms, in one coincidence cell alone, at the crystal's own composition. Most ran on the learned potential NEP89, and the learned potential PET-MAD ranked the best. The first two searches, which were independent, did not end on the same energy. r²SCAN relaxed 4 candidates, and this is the lowest that ended soundly, or the simplest within 0.003 J/m² plus 0.7% of it. The cut is the weakest that the potential found among 90 flat and wavy ones, with the two weakest compared in r²SCAN.", "lab_check": "Too few measurements could be compared to pass or fail our energies of oxides' boundaries. The mean error of r²SCAN was 0.83 J/m² for 2 loosely measured polycrystals, MgO and Al₂O₃ (45% of their size). Two or three ordered boundaries stood for each.", "our_tests": "These are of samples from all our crystals. Of 62 boundaries searched again, about three times as long and from other seeds, 4 fell by 3 to 5% in energy and no other by over 1%. In 30, grains 1.7 times as thick changed the energy by 1.3% on average (at most 6.5%), and the excess volume by 0.03 Å (10% of its mean). Relaxing 13 again, with no symmetry and the program's own tolerances and test for saddles, left 12 within 0.5%, while one grain of the other transformed. On six, VASP's r²SCAN was within 3% of our DFT code's in the work of separation, and in the energy within 4%, or 0.003 J/m² for a twin of 0.02.", "doubts": ["Its work of separation is an upper bound, as a larger repeat or a further search may find a weaker cut.", "Some of these results are doubtful; see the notes after them."], "geometry": {"relation": "The upper grain is the lower one turned by 180° about the boundary's normal.", "disorientation_deg": 180, "lower_grain's_directions": {"x": "[010]", "y": "[-301]"}, "r²SCAN_lattice_constants_A": [5.113, 5.182, 5.295], "r²SCAN_beta_deg": 99.5, "space_group": "P2₁/c", "in_series": ["twins by 180° about the boundary's normal"]}, "boundary_energy_J_m2": {"r²SCAN": 1.585, "HSE06": 1.501, "PBEsol": 1.519}, "work_of_separation_J_m2": {"r²SCAN": 2.19, "HSE06": 2.02, "PBEsol": 2.03}, "agreement": "The methods agree on the sign of the boundary's energy, and span 5% of r²SCAN's value. The methods agree on the sign of the work of separation, and span 8% of r²SCAN's value.", "r²SCAN_plain_faces": {"about": "r²SCAN relaxed the perfect crystal's slab, 14 Å thick or more and in its smallest repeat, at the flat cut on this plane that the potential found weakest. Where the grains' planes differ, it's the mean of their two slabs. Those faces may be polar, and then lie far above the reconstructed ones that a real crystal would have. The work to those faces is the work of that cleaving less the boundary's energy.", "work_of_cleaving_the_perfect_crystal_J_m2": 4.38, "work_of_separation_to_those_faces_J_m2": 2.79}, "r²SCAN_form": {"about": "A bond joins unlike atoms within 2.81 Å, so any between like atoms go uncounted. An atom is disturbed if its nearest shells, of twelve or more atoms, lie, as a root mean square, over a tenth of the shortest bond from their places in either grain. A hole's radius is the distance from its middle to the nearest nucleus. Counts are for one boundary.", "excess_volume_A3_per_A2": 0.7, "repeat_in_coincidence_cells": 1, "repeat's_area_A2": 88.3, "the_boundary's_plane_is": "no mirror or glide plane", "disturbed_atoms_per_nm2": 72.5, "net_bonds_missing_per_nm2": 11.3, "bonds_cut_in_separation_per_nm2": 11.3, "shortest_distances_A": {"bicrystal": {"Hf–Hf": 3.19, "Hf–O": 1.98, "O–O": 2.44}, "bulk": {"Hf–Hf": 3.31, "Hf–O": 2.04, "O–O": 2.53}}, "roomiest_hole's_radius_A": {"bicrystal": 2.41, "bulk": 2.03}}, "r²SCAN_sites": {"about": "The 12 most disturbed of the boundary's unlike sites, and then the bulk's. The bulk's charges and moments are each element's mean.", "columns": ["element", "height_over_the_boundary_A", "in_each_repeat", "bonds", "shortest_bond_A", "mean_bond_A", "voronoi_volume_A3", "bader_charge_e"], "rows": [["Hf", 0.1, 2, 7, 2.05, 2.16, 9.5, 2.69], ["O", 1.2, 2, 3, 2.04, 2.2, 15.2, -1.37], ["Hf", 0.76, 2, 5, 2.0, 2.05, 12.2, 2.67], ["Hf", 1.85, 2, 6, 2.02, 2.08, 9.6, 2.7], ["O", 0.82, 2, 3, 2.03, 2.1, 14.7, -1.34], ["O", 1.47, 2, 3, 2.12, 2.15, 16.4, -1.39], ["O", 0.63, 2, 3, 2.05, 2.11, 14.1, -1.34], ["O", 1.52, 2, 4, 2.11, 2.17, 12.0, -1.39], ["O", 0.13, 2, 3, 2.0, 2.07, 14.8, -1.35], ["O", 2.23, 2, 3, 2.02, 2.1, 15.5, -1.33], ["Hf", 2.25, 2, 6, 1.98, 2.1, 10.0, 2.71], ["O", 1.45, 2, 3, 2.01, 2.16, 16.9, -1.37], ["Hf", "bulk", null, 7, 2.04, 2.15, 9.2, 2.73], ["O", "bulk", null, 4, 2.14, 2.2, 12.2, -1.36], ["O", "bulk", null, 3, 2.04, 2.08, 13.2, -1.36]]}, "band_edges_eV": {"about": "The bicrystal's levels are of its sampled k-points alone, which can miss their extremes by tenths of an eV, and a level within about 0.05 eV of an edge can't be told from it. The grains' edges are the perfect crystal's, aligned by the potentials at the atoms in their middles, and where the grains differ, the edge nearer to midgap is taken, and their offset alone narrows the cell's gap. A level beyond its edge, or a gap wider than the crystal's, comes from that sampling or the thin grains, and means only that no level was found in the gap there.", "r²SCAN": {"gap": 4.63, "the_perfect_crystal's_gap": 4.59, "highest_filled_level_over_the_valence_edge": 0.13, "lowest_empty_level_over_the_conduction_edge": 0.21, "upper_grain's_edges_over_the_lower's": -0.04}, "HSE06": {"gap": 5.7, "the_perfect_crystal's_gap": 5.71, "highest_filled_level_over_the_valence_edge": 0.12, "lowest_empty_level_over_the_conduction_edge": 0.14, "upper_grain's_edges_over_the_lower's": -0.04}, "PBEsol": {"gap": 4.15, "the_perfect_crystal's_gap": 3.97, "highest_filled_level_over_the_valence_edge": 0.1, "lowest_empty_level_over_the_conduction_edge": 0.32, "upper_grain's_edges_over_the_lower's": -0.04}}, "r²SCAN_other_forms": [{"repeat_in_coincidence_cells": 1, "boundary_energy_J_m2": 1.608, "excess_volume_A3_per_A2": 0.73}, {"repeat_in_coincidence_cells": 1, "boundary_energy_J_m2": 1.608, "excess_volume_A3_per_A2": 0.82}], "r²SCAN_structure": {"about": "The relaxed bicrystal, in Cartesian Å. One boundary lies at z = 15.60, and the other at about -2.", "cell": [[5.182, 0.0, 0.0], [0.0, 17.032, 0.0], [1.493, 7.314, 31.187]], "atoms": ["Hf 2.32 9.36 0.28", "O 1.46 13.84 0.33", "O 1.23 11.02 0.66", "Hf 5.00 6.57 0.67", "Hf 0.20 15.33 0.84", "O 3.62 7.96 1.00", "O 3.78 10.66 1.03", "O 1.26 2.79 1.08", "Hf 2.74 12.45 1.27", "O 1.35 17.14 1.34", "Hf 2.39 4.52 1.59", "O 3.88 16.94 1.72", "O 4.17 13.89 1.72", "Hf 5.02 1.60 2.09", "O 1.27 6.26 2.15", "O 1.49 9.00 2.15", "O 3.68 3.08 2.37", "Hf 0.15 10.58 2.42", "O 3.92 5.88 2.49", "O 0.95 15.20 2.84", "O 1.31 12.35 2.90", "Hf 2.81 7.67 2.99", "Hf 2.37 16.61 3.24", "O 3.84 11.96 3.31", "O 4.18 9.08 3.36", "O 1.61 4.21 3.54", "O 1.26 1.39 3.63", "Hf 4.94 13.73 3.69", "O 3.92 1.08 4.03", "Hf 0.23 5.67 4.04", "O 3.54 15.17 4.08", "O 0.94 10.37 4.45", "Hf 2.82 2.81 4.46", "O 1.34 7.45 4.51", "Hf 2.35 11.78 4.79", "O 4.23 4.19 4.85", "O 3.88 7.07 4.86", "O 1.67 16.49 5.23", "O 1.26 13.58 5.25", "Hf 4.96 8.91 5.30", "Hf 5.39 17.86 5.58", "O 3.91 13.21 5.65", "O 3.53 10.32 5.67", "O 0.97 5.45 5.99", "O 1.35 2.60 6.00", "Hf 2.81 14.98 6.08", "Hf 2.38 6.90 6.39", "O 3.86 2.23 6.41", "O 4.26 16.36 6.43", "O 1.63 11.62 6.81", "O 1.27 8.70 6.83", "Hf 4.97 4.01 6.87", "Hf 5.40 13.02 7.16", "O 3.91 8.33 7.20", "O 3.55 5.41 7.21", "O 0.92 17.70 7.60", "O 1.32 14.80 7.61", "Hf 2.80 10.13 7.64", "Hf 2.38 2.05 7.95", "O 3.83 14.43 8.03", "O 4.21 11.58 8.04", "O 1.65 6.71 8.35", "O 1.27 3.82 8.38", "Hf 4.97 16.20 8.44", "Hf 5.40 8.12 8.73", "O 3.92 3.45 8.78", "O 3.51 17.57 8.80", "O 1.31 9.96 9.17", "O 0.95 12.84 9.18", "Hf 2.83 5.25 9.24", "O 3.85 9.58 9.52", "Hf 2.37 14.22 9.57", "O 4.24 6.66 9.58", "O 1.64 18.89 9.95", "Hf 4.95 11.37 9.99", "O 1.26 15.96 10.00", "Hf 5.42 3.30 10.34", "O 3.92 15.64 10.40", "O 3.57 12.82 10.49", "O 1.00 7.95 10.67", "O 1.34 5.08 10.72", "Hf 2.81 17.45 10.79", "Hf 2.37 9.36 11.04", "O 3.87 4.68 11.13", "O 4.23 18.87 11.19", "O 1.26 11.16 11.54", "Hf 5.03 6.45 11.61", "O 1.51 13.96 11.65", "O 3.69 8.04 11.88", "O 3.91 10.77 11.88", "Hf 5.35 15.43 11.94", "O 1.01 3.14 12.31", "O 1.30 17.13 12.31", "Hf 2.79 12.51 12.44", "O 3.83 16.92 12.69", "Hf 2.44 4.58 12.76", "O 3.92 14.24 12.95", "O 1.40 6.37 13.00", "O 1.56 9.07 13.02", "Hf 4.98 18.73 13.19", "Hf 5.36 10.46 13.36", "O 3.96 6.01 13.37", "O 3.72 20.23 13.70", "Hf 2.86 7.67 13.74", "O 4.23 12.09 14.08", "O 1.69 11.73 14.14", "O 0.91 15.29 14.14", "Hf 2.41 16.81 14.17", "O 4.04 9.30 14.40", "O 1.42 18.56 14.44", "O 1.81 4.38 14.78", "Hf 4.65 14.07 14.84", "O 3.94 18.06 14.97", "O 3.37 15.48 15.47", "Hf 2.81 19.68 15.50", "Hf 3.11 11.18 15.70", "O 2.55 6.96 15.73", "O 1.98 9.55 16.23", "Hf 1.29 5.55 16.35", "O 4.12 12.91 16.42", "O 4.51 10.06 16.75", "O 1.89 17.83 16.80", "Hf 3.52 8.31 17.02", "O 5.02 6.76 17.05", "O 4.22 20.23 17.07", "O 1.69 20.60 17.12", "Hf 3.07 16.19 17.45", "O 2.20 11.73 17.49", "O 1.97 14.54 17.83", "Hf 5.74 18.97 17.85", "Hf 0.95 10.23 18.00", "O 4.37 17.58 18.19", "O 4.52 14.89 18.21", "O 2.02 5.72 18.24", "Hf 3.49 13.11 18.44", "O 2.11 8.41 18.49", "Hf 3.13 21.02 18.75", "O 4.64 8.62 18.86", "O 4.92 11.68 18.89", "Hf 5.76 6.92 19.25", "O 2.24 16.56 19.32", "O 2.02 19.28 19.32", "O 4.43 5.41 19.55", "Hf 6.08 14.98 19.59", "O 4.66 19.65 19.68", "O 1.71 10.38 19.98", "O 2.06 13.22 20.07", "Hf 3.55 17.87 20.18", "Hf 3.12 8.95 20.39", "O 4.59 13.61 20.48", "O 4.94 16.48 20.55", "O 2.33 21.33 20.70", "O 2.02 7.12 20.77", "Hf 5.69 11.83 20.86", "O 4.67 7.43 21.16", "Hf 6.16 19.86 21.21", "O 4.31 10.38 21.23", "Hf 3.56 5.70 21.60", "O 1.69 15.20 21.63", "O 2.07 18.10 21.70", "Hf 3.10 13.78 21.97", "O 4.93 21.28 22.04", "O 4.60 18.46 22.09", "O 2.40 9.09 22.34", "O 2.01 11.99 22.41", "Hf 5.71 16.64 22.49", "Hf 6.15 7.71 22.72", "O 4.66 12.35 22.80", "O 4.27 15.26 22.87", "O 2.08 5.88 23.13", "O 1.75 20.10 23.17", "Hf 3.57 10.57 23.24", "O 4.60 6.25 23.52", "O 4.98 9.15 23.58", "Hf 3.11 18.64 23.62", "O 2.37 13.97 23.99", "Hf 5.70 21.51 24.01", "O 2.00 16.91 24.05", "Hf 6.16 12.51 24.35", "O 4.65 17.22 24.44", "O 4.34 20.05 24.52", "O 1.74 7.87 24.67", "O 2.08 10.73 24.73", "Hf 3.55 15.39 24.83", "Hf 3.12 6.48 25.03", "O 4.61 11.12 25.14", "O 4.96 13.97 25.23", "O 2.01 21.73 25.53", "Hf 5.77 9.36 25.62", "O 2.24 18.93 25.67", "O 4.66 22.10 25.89", "O 4.44 7.79 25.89", "Hf 6.09 17.43 25.97", "O 1.75 12.67 26.33", "O 2.03 15.73 26.35", "Hf 3.55 20.36 26.46", "O 4.57 15.94 26.72", "Hf 3.19 11.24 26.77", "O 4.66 18.63 26.98", "O 2.15 9.45 27.01", "O 2.30 6.77 27.03", "Hf 5.73 14.12 27.21", "Hf 6.12 22.41 27.37", "O 4.71 9.81 27.39", "O 4.47 12.61 27.72", "Hf 3.60 8.16 27.76", "O 4.99 20.77 28.09", "O 2.45 21.15 28.15", "O 1.65 17.58 28.16", "Hf 3.15 16.04 28.20", "O 4.78 23.55 28.41", "O 2.17 14.28 28.46", "O 2.55 11.43 28.80", "Hf 5.39 18.79 28.86", "O 4.69 14.79 28.99", "O 4.12 17.38 29.49", "Hf 3.56 13.17 29.51", "Hf 3.87 21.70 29.71", "O 3.30 8.87 29.75", "O 2.73 23.32 30.25", "Hf 2.03 10.28 30.37", "O 4.86 19.96 30.43", "O 5.26 22.82 30.78", "O 2.64 15.04 30.81", "Hf 4.26 7.54 31.05", "O 5.77 9.06 31.07", "O 4.98 12.61 31.08", "O 2.45 12.25 31.13"]}, "notes_on_the_results": {"doubts": ["Few or none of the search's random starts led straight to this form, so a lower one may well exist.", "The grains are distorted even in their middles (an atom's neighbours lie up to 0.29 Å from their places), so the two boundaries interact. ", "Its other forms may differ from it only in their grains' thickness."]}, "run_times": ["search for the boundary's low forms, on the learned potential NEP89 (in LAMMPS) and the learned potential PET-MAD, 4 runs: 2,427 to 3,409 s each on 16 vCPUs (AMD EPYC).", "r²SCAN relaxation of the bulk, in our DFT code (12 atoms): 27 s on 16 vCPUs (AMD EPYC).", "r²SCAN relaxation of one form of the boundary, with single points of it and of the perfect crystal, in our DFT code, 4 runs (228 to 240 atoms): 277 to 672 s each on 32 vCPUs (AMD EPYC, AMD EPYC 9755).", "r²SCAN single points of the bicrystal and the perfect crystal, in our DFT code, 3 runs (228 to 240 atoms): 530 to 1,032 s each on 32 vCPUs (AMD EPYC, AMD EPYC 9755, Intel Xeon).", "search for the weakest cut, on the learned potential PET-MAD (228 atoms): 276 s on 16 vCPUs (Intel Xeon).", "r²SCAN relaxation and single point of the cleaved cell, in our DFT code, 2 runs (228 atoms): 760 to 1,706 s each on 32 vCPUs (AMD EPYC, AMD EPYC 9755).", "HSE06 relaxation of the bulk, in our DFT code (12 atoms): 187 s on 16 vCPUs (AMD EPYC).", "HSE06 single points of the bicrystal and the perfect crystal, in our DFT code (228 atoms): 225 s on one H100.", "HSE06 single point of the cleaved cell, in our DFT code (228 atoms): 192 s on one H100.", "PBEsol relaxation of the bulk, in our DFT code (12 atoms): 27 s on 16 vCPUs (AMD EPYC).", "PBEsol single points of the bicrystal and the perfect crystal, in our DFT code (228 atoms): 474 s on 32 vCPUs (AMD EPYC 9755).", "PBEsol single point of the cleaved cell, in our DFT code (228 atoms): 680 s on 32 vCPUs (AMD EPYC 9755).", "search for the perfect crystal's weakest flat cut, on the learned potential PET-MAD (108 atoms): 252 s on 8 vCPUs (AMD EPYC).", "r²SCAN relaxation and single point of the cleaved cell, in our DFT code (108 atoms): 362 s on 16 vCPUs (AMD EPYC)."]}